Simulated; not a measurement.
{"formula": "Ti4Ni2Pt3", "space_group": "C2/m", "property": "relaxed structure and formation energy", "method": {"name": "r²SCAN", "program": "dft", "known_error": "On alloys and other crystals with few anions or none in our tests, it missed measured formation enthalpies by 0.05 eV per atom and volumes by 1.5% on average. Its competing phases and elements may have used any of our builds. Put on one zero, their energies agreed within 0.13 meV per atom in nine of ten, but about one magnetic run in fifty ended in another state."}, "notes": ["A learned potential took the relaxation's first steps, and DFT finished it. No distortion of lower symmetry was looked for, except any that an order of spins or orbitals brings, so the crystal may be unstable against one.", "The values with spin–orbit coupling rest on a further run, with no atom moved and the spins started along c. All the others leave it out.", "The hull is built from a list of measured and predicted phases of these elements, in the same method. Most of those were relaxed by a learned potential and then loosely by DFT, which in a few left the potential's cell as it was.", "In our tests the cohesive energies of 22 transition metals missed by 0.4 eV per atom on average, and a compound carries its elements' errors in proportion.", "The states at the Fermi level are averaged over about 0.1 eV.", "A label such as Ti1 counts that element's sites, in the structure's order.", "The formation energy is relative to ω-Ti (lower in r²SCAN than its usual form), ferromagnetic fcc Ni and fcc Pt.", "Our list of phases has no other structure of this formula, so none was compared.", "r²SCAN can give a metal moments that are too large, or that the real one lacks, and can choose the wrong order."], "caution": "Some of these results are doubtful; see the notes after them.", "values": {"formation_energy_eV_per_atom": -0.734, "energy_above_hull_meV_per_atom": 91, "cohesive_energy_eV_per_atom": 5.74, "band_gap_eV": 0.0, "states_at_fermi_level_per_eV_per_atom": 0.79, "unenhanced_sommerfeld_coefficient_mJ_per_K2_per_mol_of_atoms": 1.87, "density_g_per_cm3": 11.41, "volume_Å3_per_atom": 14.46, "magnetic_order": "antiferromagnetic", "kind_of_order_is_decided_in_this_method": false, "net_moment_μB_per_formula_unit": 0.0, "formation_energy_with_spin_orbit_eV_per_atom": -0.732, "band_gap_with_spin_orbit_eV": 0.0, "states_at_fermi_level_with_spin_orbit_per_eV_per_atom": 0.79, "dimensions_of_bonding": 3, "is_polar": false, "nearest_neighbours_Å": {"Ti–Ni": 2.6, "Ti–Pt": 2.61}, "neighbours": {"Ti1": "3 Ni (2 at 2.60 and 1 at 2.97 Å), 6 Pt at 2.61 to 2.75 Å and 3 Ti (1 at 2.83 and 2 at 2.86 Å) [cuboctahedron]", "Ti2": "4 Pt (1 at 2.63, 2 at 2.69 and 1 at 2.76 Å), 4 Ni (2 at 2.66, 1 at 2.69 and 1 at 2.79 Å) and 4 Ti (2 at 2.74 and 2 at 2.86 Å) [cuboctahedron]", "Ni": "7 Ti at 2.60 to 2.97 Å and 5 Pt (2 at 2.73, 2 at 2.75 and 1 at 2.90 Å) [cuboctahedron]", "Pt1": "8 Ti (4 at 2.69, 2 at 2.71 and 2 at 2.76 Å) and 4 Ni at 2.73 Å [cuboctahedron]", "Pt2": "6 Ti at 2.61 to 2.75 Å, 3 Ni (2 at 2.75 and 1 at 2.90 Å) and 3 Pt (1 at 2.76 and 2 at 2.82 Å) [cuboctahedron]"}, "shortest_distances_of_other_pairs_Å": {"Ni–Ni": 3.81}, "lowest_mixture_of_other_formulas": [{"formula": "TiPt", "space_group": "P2_1/m", "share_of_atoms": 0.556, "formation_energy_eV_per_atom": -1.005, "structure_is_by_analogy": true}, {"formula": "TiNi3", "space_group": "P6_3/mmc", "share_of_atoms": 0.296, "formation_energy_eV_per_atom": -0.465, "structure_is_from": "the Materials Project"}, {"formula": "Ti5Pt3", "space_group": "P-4m2", "share_of_atoms": 0.148, "formation_energy_eV_per_atom": -0.866, "structure_is_by_analogy": true}], "energy_above_that_mixture_meV_per_atom": 91}, "structure": {"cell": {"a": 8.627, "b": 3.806, "c": 8.219, "beta": 105.27}, "sites": [["Ti", "4i", 0.0218, 0, 0.3351], ["Ti", "4i", 0.3307, 0, 0.1096], ["Ni", "4i", 0.3347, 0, 0.7838], ["Pt", "2a", 0, 0, 0], ["Pt", "4i", 0.3358, 0, 0.4315]], "relaxed_in": "r²SCAN", "before_relaxation": {"source": "a calculated one from the Alexandria database", "space_group": "C2/m", "cell": {"a": 8.665, "b": 3.851, "c": 8.253, "beta": 105.19}, "sites": [["Ti", "4i", 0.0215, 0, 0.3352], ["Ti", "4i", 0.3312, 0, 0.1109], ["Ni", "4i", 0.3343, 0, 0.785], ["Pt", "2a", 0, 0, 0], ["Pt", "4i", 0.336, 0, 0.4318]]}}, "notes_on_the_results": {"notes": ["The magnetic order is undecided, since the lowest states are too close to rank with confidence."]}, "run_times": {"relaxation_and_ground_state": ["The learned potential PET-OMat, first guess at the structure, which DFT may not use (9 atoms): 9 s on 4 vCPUs (AMD EPYC).", "r²SCAN single point, 2 runs (9 atoms): 19 s (72 k-points, spin-polarised) and 23 s (384 k-points, light settings) on 4 vCPUs.", "r²SCAN single point, 16 runs (spin-polarised): from 16 s (9 atoms, 384 k-points, light settings) to 59 s (36 atoms, 96 k-points, light settings) on 16 vCPUs (AMD EPYC), summing to 8.5 min.", "r²SCAN relaxation, 2 runs (spin-polarised): 24 s (9 atoms, 300 k-points, 6 steps) and 45 s (18 atoms, 150 k-points, 5 steps) on 16 vCPUs (AMD EPYC).", "r²SCAN single point with band energies (18 atoms, 384 k-points, bands at 232 k-points, spin-polarised): 2.0 min on 16 vCPUs (AMD EPYC).", "r²SCAN single point with density of states (18 atoms, 72 k-points, 576-point k-mesh for the density of states, spin-polarised): 45 s on 16 vCPUs (AMD EPYC).", "r²SCAN+SOC single point with density of states (18 atoms, 72 k-points, 576-point k-mesh for the density of states): 2.8 min on 16 vCPUs (AMD EPYC).", "Together these used 4.1 vCPU-hours."]}}